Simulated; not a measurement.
{"formula": "Sr2Al2O5", "space_group": "Ima2", "property": "Pockels effect", "method": {"name": "r²SCAN perturbation theory for χ⁽²⁾, the Raman tensors, the Born charges and the vibrations at Γ, in a clamped cell at 0 K and at low optical frequency", "program": "The DFT code, with our own scripts for combining those by Veithen, Gonze and Ghosez's formula", "known_error": "In our tests on ten bulk crystals with gaps over 1.5 eV in r²SCAN, a main entry was typically 16% from the measured one and 0.6 to 1.3 times it, but three or four times off against films of AlN and GaN, and other entries were rougher."}, "notes": ["r is in Voigt's notation, with x, y and z along a, b and c. Symmetry gives the entries that aren't listed, and all change sign in the inverted crystal.", "Each largest value is over all polarisations of the light and directions of the field. The field's sense, which isn't given, is the one that makes r positive, and its parts' signs follow that.", "A field E changes the refractive index n by −n³rE/2.", "The remaining notes are on the crystal's structure and ground state.", "The gap in r²SCAN is typically 20 to 30% too narrow, by our tests."], "values": {"largest_r_pm_per_V": 1.03, "largest_n3r_pm_per_V": 6.04, "largest_n3r_over_the_permittivity_along_the_field_pm_per_V": 0.49, "of_the_largest_r": {"light_polarised": "along c", "field": "along c", "electrons_part_pm_per_V": 0.21, "ions_part_pm_per_V": 0.82, "clamped_permittivity_along_the_field": 12.4, "vibrations_that_give_most": [{"frequency_cm-1": 116, "part_pm_per_V": 0.47, "kinetic_energy": "46% on Sr, 42% on O and 12% on Al"}, {"frequency_cm-1": 177, "part_pm_per_V": 0.27, "kinetic_energy": "64% on Sr, 25% on O and 12% on Al"}, {"frequency_cm-1": 427, "part_pm_per_V": 0.19, "kinetic_energy": "80% on O and 20% on Al"}]}, "r_pm_per_V": {"r33": -1.03, "r51": -0.66, "r13": 0.32, "r42": 0.21, "r23": -0.11}, "electrons_parts_pm_per_V": {"r33": -0.21, "r51": 0.05, "r13": 0.05, "r42": 0.12, "r23": 0.12}, "ions_parts_pm_per_V": {"r33": -0.82, "r51": -0.71, "r13": 0.27, "r42": 0.09, "r23": -0.22}, "refractive_indices_for_light_polarised": {"along a": 1.826, "along b": 1.809, "along c": 1.804}}, "structure": {"cell": {"a": 14.867, "b": 5.547, "c": 5.423}, "sites": [["Sr", "8c", 0.1116, 0.0122, 0], ["Al", "4a", 0, 0, 0.4963], ["Al", "4b", 0.25, 0.572, 0.0237], ["O", "4b", 0.25, 0.6739, 0.33], ["O", "8c", 0.0072, 0.7478, 0.2474], ["O", "8c", 0.1414, 0.0489, 0.4858]], "relaxed_in": "r²SCAN", "starting_structure": "a calculated one from the Alexandria database"}, "ground_state": {"method": "r²SCAN", "program": "dft", "energy_above_hull_meV_per_atom": 52, "magnetic_order": "none"}, "notes_on_the_results": {"notes": ["The electrons' response keeps r²SCAN's own gap, which is about 3.6 eV on its k-mesh, though a mesh can miss the band edges. The cell is clamped, as above its acoustic resonances, so the part that a piezoelectric strain adds is left out.", "The product n³r is largest for about the same light and field as r.", "The ratio of n³r to the clamped permittivity along the field is largest for about the same light and field as r."]}, "run_times": {"this_property": ["r²SCAN DFPT Raman tensors and χ⁽²⁾ with their ground state (18 atoms, 3×3×3 k-mesh, 5×5×5 k-mesh for the density and further k-points of its own for the field's response): 69 s on 16 vCPUs (AMD EPYC).", "r²SCAN DFPT Γ-point phonons, permittivity and Born charges with their ground state (18 atoms, 36 k-points, further k-points of its own for the field's response): 77 s on 4 vCPUs (AMD EPYC).", "Together these used 24 vCPU-minutes."]}}